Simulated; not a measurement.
{"film": "amorphous In–Ga–Zn oxide (In:Ga:Zn = 2:1:3)", "defect": "one added H", "method": "Plane-wave PAW DFT in VASP 6.6.1, with the potentials In_d, Ga_d_GW, Zn, O and H, at 450 eV, in a periodic amorphous cell of about 72 metal atoms, made self-consistent at the one k-point (¼, ¼, ¼). Each run begins with a rough one in PBEsol, which in a charged cell gives a BRMIX warning, as it starts from neutral atoms. Every run is a single point at a structure that r²SCAN relaxed in our DFT code, in a cell that a learned potential had quenched. A defect's structure is a minimum from a search about one site. It needn't be the lowest there, nor its charge the stable one. The cell has one defect for about 100 O, and a uniform background cancels any charge. Its O are matched to the perfect film's by the least movement, which also names any vacant site, and a distance from the defect is from the nearest of that site and its H. The O K edge is the absorption of X-rays by one O's 1s electron, in the dipole approximation, as the mean of three polarisations. The cell is made self-consistent, without spin, with a whole 1s electron or half of one taken from that O and from the cell, in the meta-GGA r²SCAN or LAK. With that density held, the empty levels are found at four special k-points. A line's energy is its level, plus the cost in total energy of the whole hole in the same functional, plus one constant for each method, which puts crystalline ZnO's highest peak at 537.6 eV, the median of seven published spectra, which span 1.1 eV. Lines are Gaussians, 1 eV wide at half height, and there are no vibrations or excitations of a second electron. Everything is for 528 to 548 eV. The edge is where the cross-section first reaches 0.25 Mb, the mean energy is weighted by it, and a peak is a maximum that stands out by 3% of the highest. An initial-state shift is the depth of r²SCAN's 1s level with no hole, less the mean in the perfect cell. For that, the levels of the half of the atoms that lie furthest from the defect are aligned with the perfect cell's. The O is the hydroxyl's, or at a vacancy the one within 4 Å whose level the vacancy changes most, up or down. It's compared with the O at the same site of the perfect film. A film's spectrum would be the mean over all its O. The initial-state shifts aren't corrected for the charged defect's periodic images or background. In, Ga and Zn count as bonded to O within 2.65, 2.35 and 2.5 Å, and to H within 2.45, 2.2 and 2.25, and H to O within 1.3.", "film's_making": "The film is modelled by 7 cubic, periodic and stoichiometric cells of 162 atoms, with no surface and no hydrogen of their own. A learned potential cooled each from a melt, at 10 K/ps from 1,900 to 700 K, at no pressure. 3 more of this film's cells were dropped for beginning to crystallise. r²SCAN relaxed the cells to zero pressure, though a cube keeps a shear stress of about 1 GPa, and aged them: it put a vacancy (neutral, and +2) or a proton at each O, or a hydride beside each metal atom, relaxed, undid that and relaxed again, and kept any form that was over 0.04 eV lower with no O–O or metal–metal bond. A wider search can still find lower ones. A sputtered or ALD film isn't made so, and its structure may differ.", "known_errors": "At three sites in r²SCAN with a whole hole, a 3×3×3 mesh in place of the four k-points changed the cross-section by 1% on average, and moved the edge and peaks by at most 0.1 eV, though a faint peak can come or go. No larger cell was tried, and no second code has repeated a spectrum.", "lab_check": "Six measured peaks of crystalline β-Ga₂O₃, In₂O₃ and Mg(OH)₂ were compared with our nearest ones. On the scale that we had fixed beforehand, from the highest peaks of ZnO and MgO, r²SCAN's with a whole hole were 1.0 eV off on average, or 30% of the peaks' spacing, which misses our bar of 15%. That matched different peaks of MgO, so after seeing the spectra we set the scale here on ZnO alone. On it the miss is 0.5 eV (15%) with a whole hole in either functional, which is no fresh test. Half a hole does as well on the oxides, but gives no separate first peak in the hydroxide. The heights weren't checked, and we found no measured spectrum of a film like these or of a defect.", "series": "O K edges: added H atoms in amorphous In–Ga–Zn oxide (In:Ga:Zn = 2:1:3)", "cell": {"name": "cell 7, site 72", "atoms_with_no_defect": "In24 Ga12 Zn36 O90", "side_Å": 12.76, "film's_density_g/cm³": 6.06}, "charge": "+1", "hydrogen_is": "a hydroxyl", "atoms_within_4_Å_of_the_defect_or_described_below,_by_their_numbers_in_this_cell,_xyz_in_Å": "H 162: 0.00 0.00 0.00; O 154: -0.63 -0.67 -0.43; O 131: 1.09 0.57 1.05; Ga 31: 0.33 -2.22 0.14; Zn 38: -2.09 -0.19 1.18; Zn 37: 2.60 0.08 -0.20; O 155: -2.01 1.61 0.51; O 153: 1.93 -1.83 -0.63; Ga 25: 0.77 0.20 2.79; In 10: -0.88 -0.58 -2.71; In 3: -1.30 2.29 -1.36; Zn 59: 1.41 2.49 1.03; O 85: 0.66 2.89 -0.79; O 107: -0.95 -0.47 2.93; O 73: 2.65 0.67 -2.00; O 72: 0.06 -3.01 1.76; O 140: -0.09 1.47 -3.16; O 81: -2.61 0.87 -2.30; O 82: -2.69 -2.09 1.20; O 90: 0.04 -3.64 -1.03; O 128: 0.70 -1.86 -3.30; O 108: -2.34 -2.18 -2.22", "O": "atom 154", "is": "a hydroxyl's O", "neighbours_(and_how_many_O_each_metal_has)": "Ga at 1.91 Å (4 O), Zn at 2.23 Å (5 O), In at 2.30 Å (6 O); H at 1.012 Å", "from_the_defect_Å": 1.01, "in_the_perfect_film": "Ga at 1.82 Å (4 O), Zn at 1.96 Å (4 O), In at 2.12 Å (6 O)", "moved_from_there_Å": 0.23, "initial-state_shift_in_r²SCAN_eV": 1.2, "of_which_the_change_from_the_perfect_film_eV": 1.52, "absorption_in_the_perfect_film": {"cross-section_in_Mb_at_every_0.5_eV_from_528_eV": {"r²SCAN, whole hole": "0.00 0.00 0.00 0.00 0.00 0.01 0.06 0.15 0.30 0.51 0.73 0.92 0.92 0.82 0.76 0.72 0.70 0.68 0.80 0.96 0.90 0.73 0.58 0.49 0.47 0.51 0.54 0.46 0.38 0.35 0.33 0.33 0.34 0.38 0.40 0.40 0.42 0.43 0.42 0.41 0.41", "r²SCAN, half a hole": "0.00 0.00 0.00 0.00 0.01 0.05 0.10 0.19 0.29 0.42 0.58 0.83 0.95 0.91 0.86 0.82 0.72 0.70 0.92 1.16 1.17 0.97 0.74 0.62 0.64 0.70 0.64 0.54 0.49 0.45 0.42 0.41 0.43 0.45 0.45 0.47 0.49 0.48 0.46 0.45 0.47", "LAK, whole hole": "0.00 0.00 0.00 0.00 0.00 0.02 0.07 0.17 0.32 0.52 0.73 0.91 0.90 0.79 0.73 0.70 0.67 0.66 0.79 0.92 0.86 0.70 0.56 0.47 0.45 0.49 0.51 0.45 0.37 0.34 0.33 0.33 0.35 0.39 0.40 0.40 0.42 0.42 0.41 0.39 0.40"}, "peaks_in_eV_(and_Mb)": {"r²SCAN, whole hole": "533.7 (0.95), 537.6 (0.97), 540.9 (0.54)", "r²SCAN, half a hole": "534.0 (0.95), 537.7 (1.20), 540.5 (0.70), 546.1 (0.49)", "LAK, whole hole": "533.7 (0.93), 537.5 (0.92), 540.9 (0.51), 546.3 (0.42)"}, "edge_eV": {"r²SCAN, whole hole": 531.84, "r²SCAN, half a hole": 531.8, "LAK, whole hole": 531.81}, "mean_energy_eV": {"r²SCAN, whole hole": 538.69, "r²SCAN, half a hole": 538.93, "LAK, whole hole": 538.67}}, "absorption_with_the_defect": {"cross-section_in_Mb_at_every_0.5_eV_from_528_eV": {"r²SCAN, whole hole": "0.00 0.00 0.00 0.00 0.00 0.00 0.00 0.00 0.00 0.02 0.09 0.23 0.45 0.71 0.89 0.92 0.90 0.97 0.91 0.79 0.79 1.06 1.54 1.49 0.99 0.72 0.65 0.58 0.49 0.46 0.44 0.39 0.34 0.35 0.37 0.39 0.38 0.36 0.34 0.35 0.40", "r²SCAN, half a hole": "0.00 0.00 0.00 0.00 0.00 0.00 0.00 0.00 0.02 0.06 0.13 0.23 0.36 0.53 0.75 0.90 0.93 0.93 0.86 0.74 0.66 0.76 1.09 1.43 1.42 1.19 1.05 0.92 0.81 0.72 0.63 0.55 0.50 0.49 0.51 0.52 0.49 0.44 0.42 0.45 0.48", "LAK, whole hole": "0.00 0.00 0.00 0.00 0.00 0.00 0.00 0.00 0.00 0.02 0.08 0.20 0.41 0.67 0.87 0.92 0.91 0.97 0.93 0.79 0.76 0.98 1.46 1.48 1.00 0.71 0.62 0.57 0.49 0.45 0.43 0.39 0.35 0.34 0.37 0.40 0.39 0.36 0.34 0.35 0.39"}, "peaks_in_eV_(and_Mb)": {"r²SCAN, whole hole": "536.6 (0.97), 539.2 (1.61), 545.6 (0.39)", "r²SCAN, half a hole": "536.2 (0.93), 539.7 (1.48)", "LAK, whole hole": "536.6 (0.98), 539.2 (1.56), 545.6 (0.40)"}, "edge_eV": {"r²SCAN, whole hole": 533.56, "r²SCAN, half a hole": 533.6, "LAK, whole hole": 533.63}, "mean_energy_eV": {"r²SCAN, whole hole": 539.51, "r²SCAN, half a hole": 540.12, "LAK, whole hole": 539.54}}, "change_from_the_perfect_film_eV": {"edge": {"r²SCAN, whole hole": 1.72, "r²SCAN, half a hole": 1.8, "LAK, whole hole": 1.82}, "mean energy": {"r²SCAN, whole hole": 0.82, "r²SCAN, half a hole": 1.18, "LAK, whole hole": 0.87}}, "run_times": ["r²SCAN ground state, with core levels and field gradients, in VASP, 2 runs (162 to 163 atoms): 465 to 680 s each on 16 vCPUs (AMD EPYC, Intel Xeon).", "r²SCAN single point with a core hole, and its absorption at that density, in VASP, 2 runs (162 to 163 atoms): 2,115 to 2,148 s each on 16 vCPUs (AMD EPYC, Intel Xeon).", "r²SCAN single point with half a core hole, and its absorption at that density, in VASP, 2 runs (162 to 163 atoms): 1,994 to 2,111 s each on 16 vCPUs (AMD EPYC).", "LAK single point with a core hole, and its absorption at that density, in VASP, 2 runs (162 to 163 atoms): 2,188 to 2,912 s each on 16 vCPUs (AMD EPYC).", "LAK ground state, with core levels and field gradients, in VASP, 2 runs (162 to 163 atoms): 698 to 786 s each on 16 vCPUs (AMD EPYC, Intel Xeon)."]}